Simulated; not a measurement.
{"formula": "C17H17O5P", "space_group": "P2_1", "property": "point defect", "of": {"defect": "C vacancy", "site_is_one_of": [["C", "2a", -0.0013, 0, 0.1122], ["C", "2a", 0.0893, 0.4295, 0.2957], ["C", "2a", 0.2426, 0.234, 0.8383], ["C", "2a", 0.2674, 0.0178, 0.4404], ["C", "2a", 0.2665, 0.0518, 0.5701], ["C", "2a", 0.2988, 0.7681, 0.0264], ["C", "2a", 0.3022, 0.2576, 0.9821], ["C", "2a", 0.322, 0.7712, 0.902], ["C", "2a", 0.3322, 0.1409, 0.375], ["C", "2a", 0.3343, 0.2075, 0.6367], ["C", "2a", 0.3419, 0.2371, 0.7754], ["C", "2a", 0.3977, 0.2979, 0.4401], ["C", "2a", 0.4007, 0.3296, 0.5709], ["C", "2a", 0.4026, 0.7598, 0.1407], ["C", "2a", 0.4471, 0.2674, 0.9987], ["C", "2a", 0.4514, 0.7712, 0.8886], ["C", "2a", 0.4701, 0.2602, 0.8736]]}, "method": {"name": "r²SCAN+rVV10 supercell at one k-point, searched from several starting structures in PBEsol, corrected for its size, and set against HSE06's band edges", "program": "VASP 6.6.1, with our DFT code for the band edges and the permittivity, and pydefect 0.10.1 for the correction"}, "notes": ["Only the nearest neighbours are listed, so longer bonds may be left out.", "The remaining notes are on the crystal's structure and ground state.", "In a crystal of molecules, the gap in r²SCAN+rVV10 was typically 35 to 45% narrower than by G₀W₀ in our tests."], "caution": "Some of these results are doubtful; see the notes after them.", "values": {"stable_charges": null, "transition_levels": null, "formation_energy_with_fermi_level_at_valence_band_top_eV": null, "formation_energy_with_fermi_level_in_mid_gap_eV": null}, "structure": {"cell": {"a": 10.508, "b": 7.091, "c": 10.513, "beta": 104.83}, "sites": [["C", "2a", -0.0013, 0, 0.1122], ["C", "2a", 0.0893, 0.4295, 0.2957], ["C", "2a", 0.2426, 0.234, 0.8383], ["C", "2a", 0.2674, 0.0178, 0.4404], ["C", "2a", 0.2665, 0.0518, 0.5701], ["C", "2a", 0.2988, 0.7681, 0.0264], ["C", "2a", 0.3022, 0.2576, 0.9821], ["C", "2a", 0.322, 0.7712, 0.902], ["C", "2a", 0.3322, 0.1409, 0.375], ["C", "2a", 0.3343, 0.2075, 0.6367], ["C", "2a", 0.3419, 0.2371, 0.7754], ["C", "2a", 0.3977, 0.2979, 0.4401], ["C", "2a", 0.4007, 0.3296, 0.5709], ["C", "2a", 0.4026, 0.7598, 0.1407], ["C", "2a", 0.4471, 0.2674, 0.9987], ["C", "2a", 0.4514, 0.7712, 0.8886], ["C", "2a", 0.4701, 0.2602, 0.8736], ["H", "2a", 0.0604, 0.5194, 0.9882], ["H", "2a", 0.0443, 0.5762, 0.8186], ["H", "2a", 0.0723, 0.709, 0.5241], ["H", "2a", 0.0752, 0.2955, 0.3402], ["H", "2a", 0.0983, 0.0504, 0.1208], ["H", "2a", 0.1012, 0.5277, 0.6061], ["H", "2a", 0.1402, 0.5265, 0.3726], ["H", "2a", 0.1441, 0.4105, 0.2217], ["H", "2a", 0.1984, 0.7693, 0.0355], ["H", "2a", 0.2155, 0.8958, 0.3904], ["H", "2a", 0.2169, 0.9543, 0.6207], ["H", "2a", 0.2403, 0.7717, 0.8148], ["H", "2a", 0.3296, 0.1178, 0.2725], ["H", "2a", 0.3825, 0.7506, 0.2366], ["H", "2a", 0.4468, 0.3962, 0.3893], ["H", "2a", 0.4506, 0.4524, 0.6213], ["H", "2a", 0.4706, 0.7724, 0.792], ["P", "2a", 0.0723, 0.2145, 0.7632], ["O", "2a", -0.0053, 0.2998, 0.8603], ["O", "2a", 0.0335, 0.2998, 0.6299], ["O", "2a", 0.0416, -0.0014, 0.7686], ["O", "2a", 0.1329, 0.656, 0.6017], ["O", "2a", 0.2458, 0.2683, 0.0695]], "relaxed_in": "r²SCAN+rVV10", "starting_structure": "a measured one from the Crystallography Open Database"}, "ground_state": {"method": "r²SCAN+rVV10", "program": "our DFT code", "energy_above_hull_meV_per_atom": 202, "magnetic_order": "none"}, "notes_on_the_results": {"notes": ["Charges from +2 to −2 were calculated, in a supercell of 160 atoms whose images lie 12.7 Å apart. There, at one mean-value k-point, away from Γ, VASP relaxed 17 defect structures with PBEsol, and then, with r²SCAN+rVV10, the best at each charge that the defect held. A relaxation stops, often at its first step in the second functional, once it is predicted to gain under 4 meV more in the first or 8 meV in the second, and that gain is counted. One that runs out of steps may have up to 50 meV left. The size correction (after Kumagai and Oba) uses a static permittivity of 3.1 to 4.1 by axis. Of the 17 sites that C has, only three were calculated.", "The band edges are HSE06's, by our DFT code, 2.9 eV apart. Aligned by the mean electrostatic potential, HSE06's valence-band top lies 0.36 eV below r²SCAN+rVV10's, and its conduction-band bottom 0.38 eV above r²SCAN+rVV10's, whose gap is 2.12 eV with the supercell's settings. Unless it is said below, a deep level stays put while those edges move, so its depth changes by that edge's shift.", "The defect's levels aren't settled, since at a charge of −2 the whole cell rearranged.", "The study goes on without counting those runs of the defect, so none of the numbers below is settled. As the Fermi level rises through the gap, the defect's charge goes from +1 to 0. (+1/0) lies 1.23 eV above the valence-band top and 1.63 eV below the conduction-band bottom.", "At a charge of 0, one O atom nearby moves 1.7 Å towards the site, and then has 2 C at 1.47 to 1.67 Å and 1 P at 1.70 Å, while one other O atom moves 1.0 Å away from the site, and 4 atoms have between them formed 1 C–O bond of 1.67 Å and 1 C–P bond of 1.71 Å. At a charge of +1, with one unpaired electron and 47% of the atoms' spin on four C, one O atom nearby moves 1.7 Å towards the site, and then has 1 C at 1.31 Å, and 4 atoms have between them formed 1 C–C bond of 1.42 Å and 1 O–P bond of 1.65 Å.", "Formation energy, not settled: 1.68 eV with the Fermi level in mid-gap (0.46 eV at the valence-band top and 1.68 eV at the conduction-band bottom), with a chemical potential, counted from the element at 0 K, of 0.00 eV for C, in equilibrium with elemental C and solid CH₄ from the Materials Project. By these energies the crystal can't form from H₂ and O₂ at 1000 K and 1 bar (−0.71 eV for H and −1.10 eV for O), so, of the growths that its competing phases allow, the one that needs the least of those gases is taken, whether or not it is the best. These energies put the crystal 202 meV per atom above its competing phases of other formulas, so it is taken as level with them, which narrows the chemical potentials' range or fixes them.", "At a charge of +1 the defect can capture an electron from the conduction-band bottom, which frees 1.63 eV. Its luminescence isn't settled, since its levels aren't, so these numbers are only for information. The atoms then rearrange, by 18.9 amu^½ Å in mass-weighted distance, and give 0.25 eV to phonons, so the emission peaks at 1.37 eV. Of that relaxation, 0.12 eV is the correction for the cell's size, mostly for the ions' polarisation beyond it. The motion and its forces are only those within the cell. An atom moves by 1.5 Å or more, so that distance is too long if a like site lies nearer. By the forces that set off that motion, the phonons' mean energy is 206 meV, and so the Huang–Rhys factor is 1.2. That makes the band 0.54 eV wide at half its height in the cold, and 0.54 eV at 300 K. The two states' parabolas cross 1.9 eV up, which is the classical barrier to capture without light. Any error in HSE06's gap passes into these energies.", "At a charge of 0 and −2 at least one starting structure didn't settle, or rearranged the whole cell, and is left out. It didn't settle on every site, so a lower one may have been missed.", "The remaining notes are on the crystal's structure and ground state.", "Its volume ends 8% smaller than in the measured structure from which it began. The calculation leaves out thermal and zero-point expansion."], "on_the_method": {"known_error": "This sort of defect wasn't checked systematically, but donors' levels deeper than 0.1 eV were 0.4 eV from measured ones on average, and anion vacancies' 0.6 eV; formation energies were 0.5 eV off for Schottky and Frenkel pairs, nearly all in halides, and a like calculation of neutral oxygen vacancies was 0.8 eV off."}}, "run_times": {"this_property": ["Our DFT code, r²SCAN single point, 2 runs (80 atoms): 11 s (18 k-points) and 44 s (54 k-points) on 16 vCPUs.", "Our DFT code, r²SCAN single point with band energies, 3 runs (80 atoms): from 24 s (24 k-points, bands at 4 k-points) to 85 s (18 k-points, bands at 31 k-points) on 16 vCPUs (Intel Xeon), summing to 2.9 min.", "Our DFT code, HSE06 single point with band energies (80 atoms, 18 k-points, bands at 3 k-points): 5.3 min on 32 vCPUs (Intel Xeon).", "Our DFT code, r²SCAN DFPT Γ-point phonons, permittivity and Born charges with their ground state (80 atoms, 24 k-points, further k-points of its own for the field's response): 15 min on 16 vCPUs (Intel Xeon).", "pydefect, finite-size charge corrections, 19 runs: 2 to 3 s each on 4 vCPUs (AMD EPYC), summing to 51 s.", "Its runs, timed or not, include those on the perfect crystal, and any on an element, but not those behind its hull of competing phases."]}}